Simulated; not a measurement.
{"formula": "Cs2CeSnSe4", "space_group": "P2/m", "property": "effective masses", "method": {"name": "r²SCAN+rVV10 without spin–orbit coupling or phonons, as the bare bands' conductivity masses, averaged over each edge's carriers at 300 K", "program": "The DFT code and BoltzTraP2 26.3.1"}, "notes": ["A carrier's mass is the harmonic mean over directions.", "The distance to the next band is the least at one k-point, among the states within 0.1 eV of the edge.", "Spin–orbit coupling on its heavy atoms can change the masses markedly.", "Values are capped at 50 mₑ. A heavier mass is only rough, and the interpolation's noise can make it far too light.", "Coordinates of k are in the reciprocal axes of the conventional cell.", "The remaining notes are on the crystal's structure and ground state.", "r²SCAN leaves the 4f electron of trivalent Ce at the Fermi level, which can make an insulator a metal. A partly filled 4f shell has several states in r²SCAN, and a calculation can end in one that is up to 0.1 eV per atom above the lowest.", "The ground state's two gaps alone don't show whether spin–orbit coupling has inverted the bands.", "With spin–orbit coupling a gap in r²SCAN+rVV10 is usually too narrow, unless the bands are inverted, so it needn't be nearer the real one than the gap without."], "caution": "Some of these results are doubtful; see the notes after them.", "values": {"electron_mass_mₑ": 17, "electron_masses_by_direction_mₑ": {"along b": 5.8, "at 5° from [101]": "over 50", "at 2° from [10−1]": "over 50"}, "electron_density_of_states_mass_mₑ": 20, "effective_density_of_conduction_states_at_300_K_per_cm3": 2.3e+21, "conduction_bottom_at": "zone-boundary point k = (0, 0.5, 0.5)", "distance_to_the_next_conduction_band_eV": 0.0, "hole_mass_mₑ": 1.1, "hole_masses_by_direction_mₑ": {"at 4° from a": 0.5, "along b": 2.1, "at 4° from the normal to the ab plane": 3.9}, "hole_density_of_states_mass_mₑ": 2.1, "effective_density_of_valence_states_at_300_K_per_cm3": 7.5e+19, "valence_top_at": "zone-boundary point k = (0.5, 0, 0)", "distance_to_the_next_valence_band_eV": 1.05}, "structure": {"cell": {"a": 7.569, "b": 4.33, "c": 8.55, "beta": 106.51}, "sites": [["Cs", "1a", 0, 0, 0], ["Cs", "1e", 0.5, 0.5, 0], ["Ce", "1f", 0, 0.5, 0.5], ["Sn", "1g", 0.5, 0, 0.5], ["Se", "2m", 0.2203, 0, 0.6859], ["Se", "2n", 0.2558, 0.5, 0.3132]], "relaxed_in": "r²SCAN+rVV10", "starting_structure": "a calculated one from the Alexandria database"}, "ground_state": {"method": "r²SCAN+rVV10", "program": "dft", "energy_above_hull_meV_per_atom": 72, "magnetic_order": "none"}, "notes_on_the_results": {"notes": ["Electrons, whose edge lies at the zone-boundary point k = (0, 0.5, 0.5): 5.83 mₑ along b, 270 at 5° from [101] and 1500 at 2° from [10−1], with a harmonic mean of 17.0. Their density-of-states mass, with all bands and valleys, is 20.3 mₑ. At the edge's own wavevector, the next band lies 0.03 eV higher. Among the states within 0.1 eV of the edge, that vertical distance falls to zero.", "HSE06 puts the valence top at zone-boundary point k = (0, 0.5, 0.5), so the holes' masses may differ from these.", "The gap of these bands, 0.26 eV, is well under HSE06's with spin–orbit coupling, 0.72, so their edges may be other states than the real ones, or have other shapes.", "The conduction band may be cerium's 4f, which r²SCAN misplaces.", "The remaining notes are on the crystal's structure and ground state.", "In r²SCAN+rVV10, a gap as narrow as this crystal's is often half the real one, or less.", "Its Ce comes out tetravalent, with no moment, which is doubtful in a compound without N, O, F or Cl: in our tests Ce was trivalent in all 30 such compounds that had a gap and a measured structure, though most of their formulas ask for that. So the real crystal, if it exists, may have moments on Ce, and then a narrower gap or none, whatever the method's usual error."], "on_the_method": {"known_error": "We have no test on bands as narrow as its electrons', whose masses depend strongly on the functional, and whose real carriers often hop as small polarons."}}, "run_times": {"this_property": ["r²SCAN+rVV10 single point with band energies, 6 runs (8 atoms, 96 k-points): from 8 s (bands at 63 k-points) to 23 s (bands at 320 k-points) on 16 vCPUs, summing to 87 s.", "r²SCAN+rVV10 single point with band energies (8 atoms, 96 k-points, bands at 1 k-point): 9 s on 4 vCPUs (AMD EPYC).", "BoltzTraP2, band interpolation and Boltzmann transport (8 atoms, 8 bands, 646 irreducible k-points): 31 s on 4 vCPUs (AMD EPYC).", "Together these used 26 vCPU-minutes."]}}